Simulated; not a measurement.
{"formula": "Ba3Si", "space_group": "Pnma", "property": "orbital make-up of the electronic states", "method": {"name": "r²SCAN+rVV10, with Löwdin's projections of the states", "program": "our DFT code", "known_error": "In our tests on 61 crystals, our DFT code and VASP agreed within 0.05 eV on a centre and 1 point on a share nine times in ten, but another choice of orbitals often changes a share by 10 to 60% of itself, and typically moves a centre by 0.1 eV, or by 0.3 for an early metal's d and 0.7 for a metal's p."}, "notes": ["Our DFT code projects the states on free atoms' orbitals, made orthogonal by Löwdin's method, and our own script averages over energy, so counts and shares are approximate.", "A shell's centre is the mean energy of the middle 80% of its filled states, over all its element's atoms, and its marks are the means around their 10% and 90% points. Its count includes its share of the bonds, so a formally empty shell has one too.", "Energies are from the Fermi level, and states are counted down to −17 eV. A shell may have gaps between its marks, so its centre is a mean and needn't be a level. Weight in a distant band can pull a mark far out, and the centre too.", "Densities of states are of both spins, and are converged to about 5%, except beside narrow peaks and in dips. Those at the Fermi level are averaged over about 0.1 eV, so beside a steep edge they take in its tail.", "The rest of the states lies in shells that aren't named, such as most elements' outer s, or in no orbital, as between the atoms. Most metals' empty p shells aren't projected on, so their neighbours' counts and shares take in part of that weight.", "The empty d shell of Ba is projected on for the shares, and not for the counts.", "The d shell of Ba is wide enough to take in part of the neighbours' states, so its weight at the Fermi level can be too high.", "These states are calculated without spin–orbit coupling, which would split Ba 5p."], "structure": {"cell": {"a": 8.453, "b": 11.126, "c": 7.495}, "sites": [["Ba", "4c", 0.0324, 0.25, 0.1177], ["Ba", "8d", 0.1732, 0.062, 0.6897], ["Si", "4c", 0.4024, 0.25, 0.9627]], "relaxed_in": "r²SCAN+rVV10", "starting_structure": "a calculated one from the Alexandria database"}, "values": {"filled_shells": {"Ba 5p": {"electrons_per_atom": 6.0, "centre_eV": -14.47, "lower_mark_eV": -14.8, "upper_mark_eV": -14.2}, "Si 3p": {"electrons_per_atom": 4.3, "centre_eV": -1.38, "lower_mark_eV": -2.3, "upper_mark_eV": -0.8}}, "states_at_the_fermi_level_per_eV_per_atom": 0.43, "mean_states_per_eV_per_atom_in_ranges_from_the_fermi_level": {"−1.5 to 0 eV": 0.86, "−0.3 to 0 eV": 0.4, "0 to 0.3 eV": 0.95, "0 to 1.5 eV": 1.41}, "shares_at_the_fermi_level_percent": {"Ba 5d": 74, "Si 3p": 5, "the rest": 21}, "states_at_the_fermi_level_per_eV_per_atom_of_its_element": {"Ba 5d": 0.42, "Si 3p": 0.089}}, "ground_state": {"method": "r²SCAN+rVV10", "program": "our DFT code", "energy_above_hull_meV_per_atom": 77, "magnetic_order": "none"}, "notes_on_the_results": {"notes": ["Within 1.5 eV of the Fermi level the density of states, per eV and atom and averaged over about 0.1 eV, is highest (1.81) at +0.60 eV. Within 1.5 eV of the Fermi level it is lowest (0.38) at −0.05 eV."]}, "run_times": {"this_property": ["Our DFT code, r²SCAN+rVV10 single point with density of states, 2 runs (16 atoms, 100 k-points, 432-point k-mesh for the density of states): 69 to 76 s each on 16 vCPUs (AMD EPYC).", "Of these, the runs added for the analysis of the shells (methods run: r²SCAN+rVV10) used 18 vCPU-minutes.", "Of these, the runs added for the analysis of the Fermi level (methods run: r²SCAN+rVV10) used 20 vCPU-minutes.", "A calculation may also rest on runs that weren't added for it."]}}